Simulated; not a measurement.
{"formula": "Ni21Ga2B6", "space_group": "Fm-3m", "property": "magnetic ground state among collinear orders", "method": {"name": "r²SCAN", "program": "dft", "known_error": "On metals of V to Ni other than oxides and halides in our tests, it told rightly whether a magnet has a net moment or is an antiferromagnet in 82 of 96, made strong magnets' net moments 14% too large on average, and gave moments to 13 of 22 that have no magnetic order. Its competing phases and elements may have used one too. Put on one zero, their energies agreed within 0.13 meV per atom in nine of ten, but about one magnetic run in fifty ended in another state."}, "notes": ["The moments are spins alone, and a site's is that within a sphere whose radius is about 0.4 of its atom's shortest bond.", "A label such as Ni1 counts that element's sites, in the structure's order.", "Moments that are too large can reverse the polarisation's sign, as they do in iron.", "In our tests r²SCAN made most magnetic metals' net moments too large, a few by over half. A weak moment can be several times too large, and even a large one may not be real."], "caution": "Some of these results are doubtful; see the notes after them.", "values": {"magnetic_order": "ferromagnetic", "kind_of_order_is_decided_in_this_method": true, "net_moment_μB_per_formula_unit": 1.95, "magnetisation_T": 0.081, "site_moments_μB": {"Ni1": 0.69, "Ni3": 0.12}, "spin_polarisation_at_fermi_level_percent": -33, "list_of_orders": [{"order": "parallel spins", "energy_meV_per_magnetic_atom": 0}, {"order": "spins opposed in 1/4 of the Ni1–Ni1 pairs at 7.33 Å", "energy_meV_per_magnetic_atom": 5.7}, {"order": "spins opposed in half of the Ni1–Ni1 pairs at 7.33 Å", "energy_meV_per_magnetic_atom": 22}, {"order": "spins opposed in 2/3 of the Ni1–Ni1 pairs at 7.33 Å (0.5 μB on Ni)", "energy_meV_per_magnetic_atom": 28}]}, "structure": {"cell": {"a": 10.372}, "sites": [["Ni", "4a", 0, 0, 0], ["Ni", "32f", 0.3823, 0.3823, 0.3823], ["Ni", "48h", 0, 0.1686, 0.1686], ["Ga", "8c", 0.25, 0.25, 0.25], ["B", "24e", 0.2739, 0, 0]], "relaxed_in": "r²SCAN", "starting_structure": "a calculated one from the Materials Project"}, "ground_state": {"method": "r²SCAN", "program": "dft", "energy_above_hull_meV_per_atom": 0}, "notes_on_the_results": {"notes": ["By their coarse meshes of k-points, the list's energies can be several meV off.", "The polarisation is averaged over about 0.1 eV, and is negative since it favours the minority spin.", "This is the lowest state found from five collinear starts. The list's distances and energies, per magnetic atom, are from rougher runs with fewer k-points, on the structure relaxed from parallel spins. With the full k-points, and relaxed only where that promised a gain, the best other state of short period lies 17.8 meV per magnetic atom higher. An order that turns over less often, as with two layers up and two down, lies closer to parallel spins, at +9.3 meV per magnetic atom with the full k-points, but isn't counted as the best other state. The list leaves out the state without moments, which lies at +43. The atoms that count as magnetic here are 5% of the Ni."]}}